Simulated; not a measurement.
{"formula": "Sr5Ca3Te8", "space_group": "R-3m", "property": "orbital make-up of the electronic states", "method": {"name": "r²SCAN+rVV10, with Löwdin's projections of the states", "program": "our DFT code", "known_error": "In our tests on 61 crystals, our DFT code and VASP agreed within 0.05 eV on a centre and 1 point on a share nine times in ten, but another choice of orbitals often changes a share by 10 to 60% of itself, and typically moves a centre by 0.1 eV, or by 0.3 for an early metal's d and 0.7 for a metal's p."}, "notes": ["Our DFT code projects the states on free atoms' orbitals, made orthogonal by Löwdin's method, and our own script averages over energy, so counts and shares are approximate.", "A shell's centre is the mean energy of the middle 80% of its filled states, over all its element's atoms, and its marks are the means around their 10% and 90% points. Its count includes its share of the bonds, so a formally empty shell has one too.", "Energies are from the valence-band top, and states are counted down to −17 eV. A shell may have gaps between its marks, so its centre is a mean and needn't be a level. Weight in a distant band can pull a mark far out, and the centre too.", "The shares of the highest filled and the lowest empty state are means over any states that are degenerate with them. Those within 0.3 eV can differ, since a flatter band nearby can outweigh that state.", "The rest of the states lies in shells that aren't named, such as most elements' outer s, or in no orbital, as between the atoms. Most metals' empty p shells aren't projected on, so their neighbours' counts and shares take in part of that weight.", "The empty d shells of Sr and Ca are projected on for the shares, and not for the counts.", "The d shells of Sr and Ca are wide enough to take in part of the neighbours' states, so their weight in the filled states can be too high.", "These states are calculated without spin–orbit coupling, which would split Te 5p.", "The remaining notes are on the crystal's structure and ground state.", "The gap in r²SCAN+rVV10 is typically 20 to 30% too narrow, by our tests.", "With spin–orbit coupling a gap in r²SCAN+rVV10 is usually too narrow, so it needn't be nearer the real one than the gap without."], "values": {"filled_shells": {"Te 5s": {"electrons_per_atom": 1.8, "centre_eV": -9.86, "lower_mark_eV": -10.1, "upper_mark_eV": -9.7}, "Te 5p": {"electrons_per_atom": 5.4, "centre_eV": -1.43, "lower_mark_eV": -2.5, "upper_mark_eV": -0.7}}, "shares_within_0.3_eV_of_the_valence_band_top_percent": {"Te 5p": 93, "Sr 4d": 4, "Ca 3d": 2, "the rest": 1}, "shares_within_0.3_eV_of_the_conduction_band_bottom_percent": {"Sr 4d": 63, "Ca 3d": 30, "Te 5p": 2, "the rest": 5}, "shares_of_the_highest_filled_state_percent": {"Te 5p": 99, "the rest": 1}, "shares_of_the_lowest_empty_state_percent": {"Sr 4d": 65, "Ca 3d": 30, "the rest": 4}}, "structure": {"cell": {"a": 9.26, "c": 22.692}, "sites": [["Sr", "3a", 0, 0, 0], ["Sr", "3b", 0, 0, 0.5], ["Sr", "9d", 0.5, 0, 0.5], ["Ca", "9e", 0.5, 0, 0], ["Te", "6c", 0, 0, 0.2542], ["Te", "18h", 0.1638, 0.8362, 0.5862]], "relaxed_in": "r²SCAN+rVV10", "starting_structure": "a calculated one from the Alexandria database"}, "ground_state": {"method": "r²SCAN+rVV10", "program": "our DFT code", "energy_above_hull_meV_per_atom": 9, "magnetic_order": "none"}, "run_times": {"this_property": ["Our DFT code, r²SCAN+rVV10 single point with density of states, 2 runs (16 atoms, 4×4×4 k-mesh, 8×8×8 k-mesh for the density of states): 46 to 53 s each on 16 vCPUs (AMD EPYC).", "Of these, the runs added for the analysis of the shells (methods run: r²SCAN+rVV10) used 14 vCPU-minutes.", "Of these, the runs added for the analysis of the band edges (methods run: r²SCAN+rVV10) used 12 vCPU-minutes.", "A calculation may also rest on runs that weren't added for it."]}}